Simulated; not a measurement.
{"formula": "WMn3B4", "space_group": "Pm", "property": "magnetic moments under pressure", "method": {"name": "r²SCAN, from cells of slightly less and more volume with the shape and atoms relaxed, at 0 K", "program": "dft", "known_error": "In our tests of r²SCAN on three strongly magnetic metals, the net moment's fall with pressure was within 12% of the measured one in two of them, but three times too small in YFe₂, and in 29 crystals whose d ln m/d ln V was 1 or more, another meta-GGA found no magnetic order in half, and typically differed by a factor of two in the rest."}, "notes": ["r²SCAN can give V, Cr or Mn moments that are too large, or that the real metal lacks, and may then make it far too soft. In one test, on ten metals in which a third or more of the atoms were of those elements and had at least 1 μB, three bulk moduli were 24 to 43% below the measured ones, and the rest within 18%.", "The values leave out spin–orbit coupling.", "The remaining notes are on the crystal's structure and ground state.", "r²SCAN can give a metal moments that are too large, or that the real one lacks, and can choose the wrong order."], "structure": {"cell": {"a": 4.282, "b": 2.997, "c": 5.645, "beta": 90.34}, "sites": [["W", "1a", 0, 0, 0], ["Mn", "1a", 0.2521, 0, 0.4985], ["Mn", "1b", 0.4949, 0.5, 0.1523], ["Mn", "1b", 0.7514, 0.5, 0.6476], ["B", "1a", 0.4946, 0, 0.852], ["B", "1a", 0.7574, 0, 0.3655], ["B", "1b", 0.2789, 0.5, 0.7826], ["B", "1b", 0.9787, 0.5, 0.3024]], "relaxed_in": "r²SCAN", "starting_structure": "a calculated one from the Materials Project"}, "values": {"log_moment_slope_with_log_volume": 1.3, "hydrostatic_bulk_modulus_GPa": 251}, "ground_state": {"method": "r²SCAN", "program": "dft", "energy_above_hull_meV_per_atom": 16, "magnetic_order": "ferromagnetic"}, "notes_on_the_results": {"notes": ["With 2% less and more volume (steps of 0.02 in ln V), and the shape and atoms relaxed, in the same magnetic order, the pressure changes by +5.30 and −4.74 GPa, which is a bulk modulus of 251 GPa. Each 1% of volume changes a by 0.33%, b by 0.27% and c by 0.39%, and the angles too.", "The integral of the spin density's size, which is 1.09 μB per atom, changes by −2.52% when squeezed and by +2.70% when stretched, so d ln m/d ln V is 1.30. The net moment changes by −0.112 and +0.124 μB per formula unit."]}, "run_times": {"this_property": ["r²SCAN relaxation in a fixed cell, 7 runs (8 atoms, 1,152 k-points, spin-polarised): from 32 s to 47 s (both of those: 4 steps) on 16 vCPUs (AMD EPYC), summing to 4.5 min."]}}